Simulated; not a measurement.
{"formula": "Li2Ca", "space_group": "Fd-3m", "property": "optical response and colour of a metal", "method": {"name": "r²SCAN", "program": "dft", "known_error": "In our tests on 21 metals, its reflectance near 633 nm missed the measured one by 4 percentage points in the median, but by 19 to 28 in copper, TiN and AuAl₂, and in an earlier test by 38 in VN."}, "notes": ["The spectrum is that of independent particles, without local fields or spin–orbit coupling. The free electrons' damping isn't calculated, but taken as 0.1 eV. The transitions between bands are smeared by 0.1 eV, and their lifetimes, which would smooth peaks and dips, are left out.", "A reflectance is a flat surface's at normal incidence, and the colour is that of its mirror reflection in daylight. They and ε are means over polarisations. The film is free-standing and has that mean ε, and the sunlight is AM1.5G. The sphere is far smaller than the wavelength, and a value for a range is a mean over photon energy.", "The lowest plasmon is taken as the first energy at which ε₁ rises through zero with an ε₂ under 2, or under 5 if that zero is sharp. The strongest peak of energy loss can lie far higher."], "values": {"unscreened_plasma_energy_of_free_electrons_eV": 5.63, "lowest_plasmon_eV": 5.26, "interband_onset_eV": null, "reflectance_percent": {"450 nm": 83, "550 nm": 88, "633 nm": 89, "650 nm": 89}, "permittivity_at_633_nm": {"ε1": -9.4, "ε2": 1.9}, "interband_ε2": {"0.5 eV": 18, "0.75 eV": 7.1, "1 eV": 4.0, "1.25 eV": 2.7, "1.5 eV": 2.0, "2 eV": 1.4, "3 eV": 0.87, "5 eV": 0.42}, "plasmonic_quality_−ε1/ε2_at_633_nm": 5.1, "colour_CIELAB": {"L*": 95, "a*": -1, "b*": 4, "C*": 4}, "sunlight_absorbed_by_an_opaque_piece_percent": 11, "daylight_through_a_10_nm_film_percent": 73, "absorption_of_a_small_sphere_in_water_um2_per_um3": {"400 to 700 nm": 112, "700 to 1350 nm": 2.1}, "mean_interband_ε2_from_800_to_2500_nm": 5.4}, "structure": {"origin_choice": 2, "cell": {"a": 8.808}, "sites": [["Li", "16c", 0, 0, 0], ["Ca", "8b", 0.375, 0.375, 0.375]], "relaxed_in": "r²SCAN", "starting_structure": "a measured one from the Crystallography Open Database"}, "ground_state": {"method": "r²SCAN", "program": "dft", "energy_above_hull_meV_per_atom": 0, "magnetic_order": "none"}, "notes_on_the_results": {"notes": ["With the transitions between bands, the lowest plasmon lies at 5.26 eV, where the mean ε₁ rises through zero and ε₂, with the free electrons' part, is 0.50.", "Up to 8 eV, the mean ε₂ of the transitions between bands has local peaks of 1.9 at 3.9 eV and 1.2 at 5.8 eV. It is already over 1 at 0.3 eV, the lowest energy that is looked at, so no onset is given. But it falls under 1 higher up. Counting only energies below 5 eV, it stays there longest from 2.25 eV, and that stretch ends at 3.29 eV. A clear window, in which it stays under 1 just above the plasmon, is looked for only where the plasmon lies under 5 eV.", "Between 0.5 and 5 eV, a small sphere of it in water absorbs with its most prominent peak at 2.80 eV, where its cross-section for each volume is 340 μm² per μm³ and ε is −3.5 + 0.88i. The sphere's plasmon needs ε₁ near −3.5 and a small ε₂."]}, "run_times": {"this_property": ["r²SCAN single point with independent-particle optics (6 atoms, 7×7×7 k-mesh, 57 empty bands): 2.8 min on 4 vCPUs (AMD EPYC)."]}}